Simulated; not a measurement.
{"material": "amorphous In₉₁W₉ oxide", "nominal_atomic_percent": {"In": 34.54, "O": 62.05, "W": 3.42}, "how_its_cells_were_made": "The learned potential PET-MAD-S 1.6 cooled 6 melts of about 98 atoms (starting temperature 3000 to 3800 K) at 66 to 84 K/ps, with its pressure corrected to DFT's, to 45% of their starting temperature, and then to 300 K in a few ps. VASP, in r²SCAN+rVV10 without spin, then relaxed each glass's atoms and volume at 0 K. Springs kept the hot anions from pairing. So fast a quench leaves more disorder than a real glass has, and the composition may really crystallise or unmix.", "cell": "Number 1 of 6. One cell's values scatter about the glass's.", "atoms_in_the_cell": {"In": 34, "O": 60, "W": 3}, "structure": {"method": "A learned potential's quench, last relaxed in r²SCAN+rVV10 by our DFT code.", "cubic_cell_side_angstrom": 10.914, "positions_angstrom": {"In": [[3.23, 1.13, 0.79], [1.24, 2.03, 9.24], [1.06, 4.91, 4.3], [3.6, 2.28, 4.0], [7.38, 0.97, 8.61], [3.41, 3.51, 7.09], [9.0, 9.91, 6.06], [5.67, 8.71, 7.49], [8.85, 4.4, 2.18], [5.97, 5.43, 7.31], [6.91, 1.32, 5.51], [8.97, 7.16, 7.74], [1.04, 4.15, 0.66], [6.44, 1.31, 2.05], [3.35, 6.22, 9.56], [5.03, 3.13, 10.03], [8.63, 4.2, 9.59], [2.99, 7.11, 5.95], [0.97, 10.0, 0.75], [0.78, 9.0, 4.56], [7.75, 9.61, 10.67], [9.49, 1.56, 0.56], [8.84, 9.79, 2.84], [8.35, 6.81, 4.26], [0.85, 5.29, 7.9], [6.15, 4.3, 4.3], [0.56, 1.5, 3.11], [4.64, 9.08, 10.4], [0.97, 1.53, 6.14], [6.68, 6.53, 10.63], [1.41, 9.12, 7.95], [4.01, 4.9, 1.61], [2.26, 7.25, 2.33], [3.82, 0.44, 7.58]], "O": [[7.63, 8.41, 6.76], [2.09, 7.09, 8.05], [8.58, 5.6, 0.36], [8.81, 3.57, 7.53], [3.08, 3.26, 0.63], [5.22, 1.42, 0.4], [10.64, 3.1, 1.96], [10.4, 8.71, 7.12], [3.46, 6.83, 0.67], [9.31, 8.29, 1.24], [7.95, 2.67, 1.51], [10.19, 5.63, 6.52], [7.46, 5.76, 8.68], [5.56, 4.84, 0.27], [5.77, 1.07, 7.21], [0.11, 6.14, 0.93], [4.25, 4.27, 3.52], [5.15, 7.33, 9.22], [9.61, 8.5, 4.34], [4.41, 4.66, 8.57], [7.24, 5.5, 3.0], [1.97, 5.15, 2.36], [8.93, 0.3, 9.91], [9.81, 5.14, 4.0], [3.47, 2.05, 8.92], [1.52, 6.97, 4.37], [3.03, 10.01, 0.29], [6.97, 8.29, 3.54], [4.06, 7.87, 3.55], [10.34, 2.88, 5.44], [0.4, 8.51, 10.24], [8.52, 7.89, 9.76], [7.86, 3.17, 4.87], [10.22, 6.15, 9.2], [1.8, 4.79, 9.71], [1.6, 2.9, 4.33], [2.29, 5.09, 6.16], [1.14, 1.1, 0.13], [1.38, 0.33, 7.9], [7.75, 10.8, 1.44], [7.86, 10.76, 4.4], [7.66, 5.57, 5.82], [10.37, 0.13, 1.93], [6.25, 8.36, 0.63], [5.17, 10.39, 2.7], [5.29, 3.85, 6.14], [6.28, 10.04, 9.17], [3.17, 1.64, 6.0], [0.16, 0.15, 4.79], [2.26, 9.09, 5.98], [1.19, 3.15, 7.53], [3.72, 9.46, 8.34], [5.23, 9.72, 5.49], [7.04, 2.83, 9.47], [5.0, 7.02, 6.35], [8.52, 0.82, 6.89], [10.36, 3.11, 10.16], [2.58, 0.95, 2.75], [1.17, 8.94, 2.48], [5.7, 2.0, 3.86]], "W": [[9.15, 4.1, 5.89], [10.06, 7.25, 10.83], [5.37, 9.07, 3.83]]}}, "density": {"method": "The volume that VASP's r²SCAN+rVV10 gave after the learned potential's quench.", "known_error": "It was 4% from the measured density (root mean square) in 45 oxide glasses and dense films.", "g_per_cm3": 6.92}, "thermal_conductivity": {"method": "Calculated by the harmonic theory of Allen and Feldman, in r²SCAN+rVV10 without spin, by our plane-wave PAW DFT code. That relaxed the cell's atoms again at its volume, to 0.003 eV/Å, and found its force constants by perturbation theory, at 500 eV and Γ. They were interpolated to 4×4×4 wavevectors, with the long-ranged forces of the Born charges. A mode's diffusivity sums its couplings to the others by the heat flux, and we gave that sum's delta function a Gaussian's standard deviation of 1 meV, which is four spacings of the lower half of the modes. The modes have Bose–Einstein statistics, and the structure is frozen at every temperature. Anharmonicity, the long free paths of sound waves, any electrons' heat and a film's interfaces are left out.", "known_error": "It usually reads low, and it failed its check on films. For about 55 bulk oxide glasses at room temperature, it gave a median 0.8 of the measured value, and 0.65 to 1.1 for eight in ten. About a quarter of those were measured as diffusivities, which we multiplied by our own heat capacities. For 19 oxide and nitride films the median was 0.8 too, but that range was 0.5 to 1.6, and it predicted the changes between one laboratory's films no better than assuming none. In–Zn and In–Ga–Zn oxides read 0.45 to 0.75, and no oxide of Hf or Zr could be checked. Other temperatures are nearly unchecked, and the cold values can be much lower still, as Si₃N₄'s was at 100 K.", "at_300_k_w_per_m_k": 0.714, "along_x_y_and_z_at_300_k_w_per_m_k": [0.703, 0.743, 0.697], "by_temperature_w_per_m_k": {"100 K": 0.412, "150 K": 0.534, "200 K": 0.617, "250 K": 0.675, "300 K": 0.714, "400 K": 0.761, "500 K": 0.787, "600 K": 0.802}}, "dielectric_response": {"method": "Perturbation theory in r²SCAN+rVV10 by our DFT code, on a shifted 2×2×2 mesh, with the ions' part from the harmonic modes at Γ. One soft mode can dominate that part in a cell.", "known_error": "These weren't themselves checked against measurements. In 356 oxide cells both constants were a median 2% above those of a method in VASP, whose static constant erred by about 25% against measured oxides. That one was 1.6 to 1.8 times too high for five of nine films with much La or Zr, and only 0.4 to 0.6 of the four highest measured constants, those of Nb₂O₅, SrTa₂O₆, LaLuO₃ and a bismuth borate.", "electronic_dielectric_constant": 4.44, "static_dielectric_constant": 15.9, "mean_born_charges_e": {"In": 3.3, "O": -2.15, "W": 5.56}}, "run_times": ["r²SCAN+rVV10 relaxation, perturbation theory with a field and Allen–Feldman sums in our DFT code (97 atoms): 637 s on 16 vCPUs (AMD EPYC)."]}